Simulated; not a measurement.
{"material": "amorphous SiO₂/largely crystalline HfO₂ with an oxide layer of Tl, at 3.6×10¹⁴ cations/cm²", "family": "thinner and thicker dipole layers between amorphous silica and largely crystalline hafnia", "design": {"dopant": "Tl", "codopant": null, "share": 50, "cations": 4}, "added_cations_1e14_per_cm2": {"Tl": 3.63}, "method": "Learned potentials made this structure. NEP89 quenched the two films, and PET-MAD relaxed them, and then, with every mass set to 25 u, melted the middle of the stack at 5000 K, held it at 3200 K for 4.5 ps, cooled it to 1400 K in 9 ps and then to 100 K, and relaxed it. r²SCAN at 500 eV (PAW, Γ point, dipole correction) then relaxed it for up to 12 steps, towards 0.12 eV/Å. Atoms tagged 0 stayed where the potentials put them, and those tagged 2 moved as one body. The undoped stacks' and crystalline oxides' values were calculated beforehand in the DFT code, with the same PAW files. A threshold shift is the vacuum step of a blank, which is the same stack with a layer of HfO₂, less this stack's. The blank's layer has as many cations as this one. What HSE06 adds to the blank is taken from a blank with eight. No cell was tested for whether bonds still join the silica to the hafnia.", "check_against_measurements": "At this dose the method failed its check. With La, Al and Y, mean shifts from the blank were 0.165 V off, where predicting no shift gives 0.166, though the three came out in the measured order. From the stack with no layer, which wasn't the check's zero, they were 0.05 V off. The measured values were interpolated or scaled from other doses, and the other elements and quantities are unchecked at this one. No measured shift was compared for Tl.", "limits": "There is no silicon channel, gate metal or fixed charge, and the layer was put at the interface by hand. The potentials have no explicit long-range electrostatics. PET-MAD's energies favour large dipoles more than r²SCAN's do, so it probably exaggerates differences between layers. The slab's free faces can set its gap. The melt's height is fixed by an assumed volume for each oxide, which the added thickness mostly repeats.", "note": "This is one small glass. Its step scatters from glass to glass by 0.6 to 1.2 V, depending on the layer, so only the mean of many is a prediction. A state's shares are as the DFT code divides it among the atoms, and another division would give other shares.", "zero_of_the_shifts": "The blank only adds HfO₂ to HfO₂, which should shift nothing, yet its vacuum step lies 0.21 ± 0.05 V from that of the stack with no layer, for an unknown cause. So the zero of these shifts is unsure by about that much, and those from the blank were mostly more negative than the measured ones.", "threshold_shift_of_all_cells_V": {"mean": -0.675, "standard_error": 0.078, "cells": 127, "mean_from_the_stack_with_no_layer": -0.463}, "r2SCAN": {"vacuum_step_hafnia_less_silica_eV": -0.469, "slab_gap_eV": 3.719, "highest_filled_state_shares": {"O": 0.57, "Si": 0.02, "Hf": 0.02, "Tl": 0.39}, "lowest_empty_state_shares": {"O": 0.43, "Si": 0.01, "Hf": 0.37, "Tl": 0.19}, "threshold_shift_V": -1.129, "largest_force_left_eV_per_angstrom": 0.268, "dopants": {"Tl": {"effective_coordination_number": 3.72, "oxygen_bond_angstrom": 2.642, "share_of_its_oxygens_on_Si": 0.53, "share_of_its_oxygens_on_Hf": 0.53}}, "Si_O_Si_bridges": 45, "oxygens_on_one_Si": 6, "O_O_bonds": 0}, "structure_from_the_learned_potentials": {"cell_angstrom": [10.5, 10.5, 28.0], "elements": "O O Si O O Si O Si Si O O O Si O O O O O O O O O O Si O O O O O Si Si O Si Si O O O O Si O O O O Si Si O Si Si Si O O Si Si O Si O O O Si O O O Si O Si O O Si O O O Si O O Hf O O O Hf O Hf O O O O O O Hf O O Hf O O O O O Hf O Hf O Hf O Hf O Hf Hf O Hf Hf Hf O Hf O O Hf O O Hf O Hf O Hf O O O O O O O O Hf Hf O Hf O O O O Hf O Hf O O O O Tl Tl Tl O Tl", "tags": "101110010000011110111100011001100101111000100010100000101101001000011010121221211211122112111121122211222212222121212122112212211112111222211212111111", "positions_angstrom": [[6.975, 7.413, 11.438], [4.267, 9.809, 8.83], [2.778, 0.901, 12.2], [9.918, 3.082, 13.594], [1.445, 1.781, 12.622], [1.011, 0.326, 6.783], [6.202, 9.382, 6.91], [7.454, 0.105, 11.92], [4.406, 6.244, 7.252], [1.91, 1.123, 5.682], [3.037, 5.492, 7.642], [6.726, 3.792, 5.222], [10.164, 8.204, 6.67], [0.983, 6.314, 10.094], [8.312, 0.951, 13.01], [2.769, 10.063, 13.162], [8.192, 3.206, 11.724], [7.624, 4.59, 7.64], [3.361, 8.301, 15.09], [6.34, 9.683, 12.66], [4.103, 1.698, 12.546], [2.574, 0.482, 10.606], [8.337, 10.475, 7.9], [10.288, 6.881, 9.212], [7.386, 8.302, 8.949], [1.978, 3.963, 9.417], [8.401, 9.586, 11.079], [5.408, 3.419, 7.504], [9.9, 5.67, 8.206], [2.278, 8.686, 13.921], [5.991, 8.067, 12.545], [10.489, 1.35, 7.488], [3.357, 1.663, 6.208], [1.824, 5.045, 10.6], [8.288, 2.269, 6.569], [1.149, 4.313, 11.87], [3.195, 5.868, 10.982], [2.201, 7.546, 12.708], [7.976, 8.152, 10.436], [9.252, 4.658, 5.718], [2.946, 2.609, 7.489], [0.332, 9.541, 6.057], [6.256, 7.353, 13.948], [2.288, 4.052, 7.818], [7.985, 3.82, 6.25], [8.599, 2.178, 9.204], [7.56, 2.543, 10.393], [4.647, 9.438, 7.289], [2.75, 9.903, 9.411], [0.233, 6.815, 6.035], [1.908, 10.267, 8.007], [6.268, 4.406, 8.493], [8.918, 1.454, 7.807], [4.84, 5.424, 5.886], [0.965, 3.25, 13.107], [10.433, 8.205, 8.284], [2.553, 8.434, 10.144], [6.496, 3.677, 9.895], [7.622, 9.087, 7.564], [9.234, 7.176, 10.377], [4.16, 0.255, 6.436], [5.475, 5.844, 8.46], [8.422, 2.59, 13.23], [4.175, 7.852, 7.042], [10.364, 5.351, 6.674], [8.543, 8.26, 6.511], [1.026, 4.237, 6.817], [3.101, 7.477, 11.36], [4.55, 7.956, 11.862], [4.233, 2.712, 5.292], [6.816, 1.179, 10.871], [5.255, 3.833, 5.907], [8.127, 9.568, 18.152], [6.65, 0.785, 22.717], [4.483, 2.435, 18.488], [6.654, 4.284, 22.727], [1.399, 0.783, 22.718], [8.133, 6.725, 17.879], [2.695, 9.525, 22.349], [0.773, 9.439, 17.253], [6.518, 5.791, 18.652], [9.421, 2.533, 20.958], [5.494, 0.805, 19.138], [0.315, 4.433, 19.069], [2.792, 6.072, 16.856], [9.092, 7.785, 22.77], [6.699, 6.031, 20.766], [2.963, 4.405, 15.835], [5.125, 4.284, 19.135], [6.695, 9.534, 20.76], [1.444, 6.279, 18.577], [0.315, 0.788, 19.138], [2.763, 3.389, 17.513], [5.542, 7.659, 19.06], [6.7, 2.541, 20.764], [7.511, 4.147, 17.809], [9.565, 8.35, 17.542], [1.447, 6.029, 20.766], [2.697, 2.528, 22.352], [6.651, 7.786, 22.719], [6.214, 9.519, 18.498], [8.814, 8.234, 15.664], [7.947, 9.531, 22.344], [4.167, 9.527, 20.958], [0.033, 0.782, 21.244], [7.948, 2.531, 22.348], [5.703, 5.955, 16.763], [7.948, 6.032, 22.351], [2.696, 6.026, 22.353], [0.032, 7.782, 21.245], [3.841, 7.779, 22.776], [4.034, 7.828, 16.931], [3.845, 4.277, 22.778], [4.696, 4.297, 14.972], [5.282, 7.779, 21.248], [0.139, 7.692, 19.187], [4.17, 6.029, 20.965], [9.352, 4.742, 17.183], [1.399, 7.778, 22.721], [0.036, 4.282, 21.248], [10.378, 3.061, 16.956], [2.057, 9.821, 18.686], [9.092, 0.779, 22.769], [9.419, 9.533, 20.952], [2.768, 1.262, 18.669], [3.84, 0.774, 22.771], [1.45, 2.538, 20.764], [2.741, 7.801, 18.664], [0.117, 6.305, 17.038], [3.938, 9.668, 17.667], [7.181, 7.17, 15.718], [5.286, 4.281, 21.252], [8.137, 5.274, 15.567], [1.051, 2.512, 18.529], [1.757, 3.875, 14.369], [4.172, 2.531, 20.964], [1.446, 9.53, 20.762], [9.095, 4.28, 22.772], [5.281, 0.779, 21.246], [5.996, 8.576, 16.617], [6.451, 3.957, 15.901], [1.403, 4.281, 22.726], [5.48, 2.469, 16.82], [9.42, 6.032, 20.962], [0.781, 8.777, 14.424], [10.063, 6.885, 13.657], [10.315, 0.29, 15.245], [4.944, 0.505, 14.778], [7.316, 2.978, 14.334], [4.956, 3.946, 12.399]]}, "structure_after_r2SCAN": {"cell_angstrom": [10.5, 10.5, 28.0], "elements": "O O Si O O Si O Si Si O O O Si O O O O O O O O O O Si O O O O O Si Si O Si Si O O O O Si O O O O Si Si O Si Si Si O O Si Si O Si O O O Si O O O Si O Si O O Si O O O Si O O Hf O O O Hf O Hf O O O O O O Hf O O Hf O O O O O Hf O Hf O Hf O Hf O Hf Hf O Hf Hf Hf O Hf O O Hf O O Hf O Hf O Hf O O O O O O O O Hf Hf O Hf O O O O Hf O Hf O O O O Tl Tl Tl O Tl", "tags": "101110010000011110111100011001100101111000100010100000101101001000011010121221211211122112111121122211222212222121212122112212211112111222211212111111", "positions_angstrom": [[6.928, 7.457, 11.422], [4.267, 9.809, 8.83], [2.698, 0.993, 12.104], [9.891, 3.196, 13.558], [1.335, 1.815, 12.522], [1.011, 0.326, 6.783], [6.202, 9.382, 6.91], [7.472, 0.135, 11.888], [4.406, 6.244, 7.252], [1.91, 1.123, 5.682], [3.037, 5.492, 7.642], [6.726, 3.792, 5.222], [10.164, 8.204, 6.67], [0.961, 6.305, 10.107], [8.341, 1.001, 12.952], [2.716, 10.14, 13.032], [8.192, 3.255, 11.686], [7.624, 4.59, 7.64], [3.047, 8.48, 15.007], [6.323, 9.754, 12.613], [3.995, 1.817, 12.479], [2.551, 0.562, 10.521], [8.337, 10.475, 7.9], [10.288, 6.881, 9.212], [7.386, 8.302, 8.949], [1.989, 3.981, 9.424], [8.405, 9.6, 11.057], [5.408, 3.419, 7.504], [9.9, 5.67, 8.206], [2.081, 8.808, 13.751], [5.874, 8.174, 12.416], [10.489, 1.35, 7.488], [3.357, 1.663, 6.208], [1.851, 5.075, 10.608], [8.288, 2.269, 6.569], [1.268, 4.374, 11.939], [3.211, 5.95, 10.901], [2.178, 7.596, 12.624], [7.974, 8.16, 10.436], [9.252, 4.658, 5.718], [2.946, 2.609, 7.489], [0.332, 9.541, 6.057], [5.914, 7.454, 13.82], [2.288, 4.052, 7.818], [7.985, 3.82, 6.25], [8.599, 2.178, 9.204], [7.562, 2.558, 10.379], [4.647, 9.438, 7.289], [2.741, 9.936, 9.387], [0.233, 6.815, 6.035], [1.908, 10.267, 8.007], [6.268, 4.406, 8.493], [8.918, 1.454, 7.807], [4.84, 5.424, 5.886], [0.971, 3.273, 13.126], [10.433, 8.205, 8.284], [2.43, 8.482, 10.068], [6.495, 3.673, 9.878], [7.622, 9.087, 7.564], [9.211, 7.16, 10.366], [4.16, 0.255, 6.436], [5.475, 5.844, 8.46], [8.416, 2.64, 13.185], [4.175, 7.852, 7.042], [10.364, 5.351, 6.674], [8.543, 8.26, 6.511], [1.026, 4.237, 6.817], [3.047, 7.555, 11.268], [4.493, 8.172, 11.611], [4.233, 2.712, 5.292], [6.81, 1.204, 10.853], [5.255, 3.833, 5.907], [7.682, 9.672, 17.983], [6.202, 0.894, 22.503], [3.908, 2.613, 18.385], [6.206, 4.394, 22.513], [0.951, 0.892, 22.504], [7.744, 6.796, 17.698], [2.247, 9.634, 22.135], [0.377, 9.479, 17.056], [6.09, 5.894, 18.459], [8.972, 2.642, 20.744], [5.02, 0.999, 18.887], [-0.292, 4.553, 18.869], [2.459, 6.156, 16.565], [8.644, 7.894, 22.556], [6.25, 6.14, 20.552], [3.019, 4.407, 15.83], [4.721, 4.422, 18.961], [6.247, 9.644, 20.546], [1.082, 6.275, 18.313], [-0.126, 0.871, 18.939], [2.22, 3.853, 17.739], [5.122, 7.772, 18.863], [6.252, 2.65, 20.55], [7.047, 4.219, 17.552], [9.137, 8.47, 17.423], [0.999, 6.138, 20.552], [2.249, 2.638, 22.137], [6.203, 7.895, 22.505], [5.751, 9.669, 18.324], [8.459, 8.339, 15.51], [7.499, 9.64, 22.13], [3.719, 9.636, 20.744], [-0.415, 0.892, 21.03], [7.5, 2.64, 22.134], [5.236, 6.149, 16.638], [7.5, 6.141, 22.137], [2.248, 6.136, 22.139], [-0.416, 7.891, 21.031], [3.392, 7.888, 22.562], [3.673, 7.873, 16.816], [3.397, 4.386, 22.564], [4.613, 4.646, 14.611], [4.833, 7.888, 21.034], [-0.258, 7.723, 18.97], [3.722, 6.138, 20.751], [8.952, 4.847, 17.055], [0.951, 7.888, 22.507], [-0.412, 4.391, 21.034], [9.907, 3.158, 16.751], [1.64, 9.895, 18.485], [8.644, 0.888, 22.555], [8.971, 9.642, 20.738], [2.261, 1.388, 18.27], [3.392, 0.883, 22.557], [1.002, 2.648, 20.55], [2.296, 7.849, 18.452], [-0.257, 6.356, 16.804], [3.555, 9.737, 17.58], [6.794, 7.325, 15.594], [4.838, 4.39, 21.038], [7.701, 5.425, 15.364], [0.548, 2.63, 18.335], [1.802, 3.703, 14.446], [3.724, 2.64, 20.75], [0.998, 9.639, 20.548], [8.647, 4.389, 22.558], [4.833, 0.888, 21.032], [5.614, 8.738, 16.45], [6.2, 4.062, 15.622], [0.955, 4.391, 22.512], [4.552, 3.008, 16.537], [8.972, 6.141, 20.748], [0.54, 8.972, 14.066], [9.944, 6.877, 13.786], [10.175, 0.415, 15.141], [4.735, 0.548, 14.67], [7.25, 2.977, 14.251], [4.887, 4.043, 12.193]]}, "run_times": ["melt and quench of 2 cells with the learned potential PET-MAD, 64 runs (150 atoms): 1,851 to 4,333 s each on 4 vCPUs (AMD EPYC, Intel Xeon).", "r²SCAN relaxation, 127 runs (150 atoms): 107 to 1,980 s each on 16 vCPUs (AMD EPYC, Intel Xeon).", "HSE06 single point, 4 runs (150 atoms): 478 to 861 s each on 16 vCPUs (AMD EPYC, Intel Xeon)."]}